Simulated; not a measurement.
{"formula": "NH4Sb(PO4)F·H2O", "space_group": "P-1", "property": "effective masses", "method": {"name": "r²SCAN+rVV10 without spin–orbit coupling or phonons, as the bare bands' conductivity masses, averaged over each edge's carriers at 300 K", "program": "The DFT code and BoltzTraP2 26.3.1", "known_error": "In our tests against HSE06 with spin–orbit coupling, r²SCAN's mean masses were 8% off for the electrons of 12 semiconductors and 13% off for the holes of nine, which were mostly too light."}, "notes": ["A carrier's mass is the harmonic mean over directions.", "The distance to the next band is the least at one k-point, among the states within 0.1 eV of the edge.", "Values are capped at 50 mₑ. A heavier mass is only rough, and the interpolation's noise can make it far too light.", "Coordinates of k are in the reciprocal axes of the conventional cell.", "The remaining notes are on the crystal's structure and ground state.", "The gap in r²SCAN+rVV10 is typically 20 to 30% too narrow, by our tests."], "caution": "The crystal's structure or ground state is in some doubt; see the notes after the results.", "structure": {"cell": {"a": 6.506, "b": 6.502, "c": 8.503, "alpha": 117.1, "beta": 107.19, "gamma": 90.2}, "sites": [["N", "2i", 0.2532, 0.314, 0.4987], ["H", "2i", 0.1311, 0.1738, 0.4081], ["H", "2i", 0.2445, 0.3794, 0.6324], ["H", "2i", 0.2383, 0.4431, 0.4589], ["H", "2i", 0.2264, 0.7263, 0.3305], ["H", "2i", 0.2587, 0.8441, 0.5428], ["H", "2i", 0.4057, 0.266, 0.5022], ["Sb", "2i", 0.2339, 0.2133, 0.9464], ["P", "2i", 0.2514, 0.7512, 0.0007], ["O", "2i", 0.1376, 0.8535, 0.8721], ["O", "2i", 0.1195, 0.7634, 0.1279], ["O", "2i", 0.2663, 0.4942, 0.8739], ["O", "2i", 0.2976, 0.715, 0.4448], ["O", "2i", 0.4812, 0.8918, 0.1285], ["F", "2i", 0.1201, 0.0536, 0.6715]], "relaxed_in": "r²SCAN+rVV10", "starting_structure": "a calculated one from the Open Quantum Materials Database"}, "values": {"electron_mass_mₑ": 1.1, "electron_masses_by_direction_mₑ": {"at 5° from the normal to the ac plane": 0.98, "at 10° from the normal to the bc plane": 1.1, "at 8° from c": 1.3}, "electron_mass_within_layers_mₑ": 1.1, "electron_density_of_states_mass_mₑ": 1.1, "effective_density_of_conduction_states_at_300_K_per_cm3": 2.9e+19, "conduction_bottom_at": "zone-boundary point k = (0, 0, 0.5)", "distance_to_the_next_conduction_band_eV": 1.02, "hole_mass_mₑ": 1.3, "hole_masses_by_direction_mₑ": {"at 22° from a": 0.82, "at 22° from b": 0.91, "normal to the ab plane": "over 50"}, "hole_mass_within_layers_mₑ": 0.86, "hole_density_of_states_mass_mₑ": 3.5, "effective_density_of_valence_states_at_300_K_per_cm3": 1.6e+20, "valence_top_at": "zone-boundary point k = (0.5, 0.5, −0.5)", "distance_to_the_next_valence_band_eV": 0.0}, "ground_state": {"method": "r²SCAN+rVV10", "program": "dft", "energy_above_hull_meV_per_atom": 0, "magnetic_order": "none"}, "notes_on_the_results": {"notes": ["Holes, whose edge lies at the zone-boundary point k = (0.5, 0.5, −0.5): 0.82 mₑ at 22° from a, 0.91 at 22° from b and 170 normal to the ab plane, with a harmonic mean of 1.29. Within the layers the mass runs from 0.82 mₑ at 22° from a to 0.91 at 22° from b, with a harmonic mean of 0.86. Their density-of-states mass, with all bands and valleys, is 3.47 mₑ. At the edge's own wavevector, the next band lies 0.02 eV lower. Among the states within 0.1 eV of the edge, that vertical distance falls to zero.", "The remaining notes are on the crystal's structure and ground state.", "The crystal's relaxation moved far from the starting structure."]}, "run_times": {"this_property": ["r²SCAN+rVV10 single point with band energies, 6 runs (30 atoms, 36 k-points): from 8 s (bands at 1 k-point) to 19 s (bands at 320 k-points) on 16 vCPUs (Intel Xeon), summing to 86 s.", "BoltzTraP2, band interpolation and Boltzmann transport (30 atoms, 4 bands, 618 irreducible k-points): 8 s on 4 vCPUs (Intel Xeon).", "Together these used 23 vCPU-minutes."]}}